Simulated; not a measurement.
{"formula": "GaV4Se8", "space_group": "F-43m", "property": "relaxed structure and ground state", "method": {"name": "PBEsol", "program": "dft", "in_general": "The crystal is relaxed with density functional theory in a plane-wave PAW code, using PBEsol, a GGA functional, with spin. DFT starts from a learned potential's guess (PET-MAD or PET-OMat) where that lies near the starting structure, and from the starting structure too where the guess goes far. A few collinear magnetic orders are tried wherever a moment survives, and the relaxation keeps the starting symmetry unless such an order lowers it. All this is at 0 K, for perfectly ordered crystals, without zero-point energy, spin–orbit coupling, a Hubbard U or long-range dispersion forces.", "caveats": ["The ground state's runs didn't search the filling of the open d or f shell, so a state of lower energy, perhaps with a gap, may have been missed."]}, "values": {"volume_Å3_per_atom": 19.51, "density_g_per_cm3": 5.93, "formation_energy_eV_per_atom": -0.75, "band_gap_eV": 0.0, "magnetic_order": "ferromagnetic", "net_spin_moment_μB_per_formula_unit": 5.0, "largest_atomic_spin_moment_μB": 1.12}, "structure": {"cell": {"a": 10.049}, "sites": [["Ga", "4a", 0, 0, 0], ["V", "16e", 0.3961, 0.3961, 0.3961], ["Se", "16e", 0.138, 0.138, 0.138], ["Se", "16e", 0.6327, 0.6327, 0.6327]], "relaxed_in": "PBEsol", "starting_structure": "a measured one from the Crystallography Open Database", "before_relaxation": {"space_group": "F-43m", "cell": {"a": 10.135}, "sites": [["Ga", "4a", 0, 0, 0], ["V", "16e", 0.3966, 0.3966, 0.3966], ["Se", "16e", 0.1363, 0.1363, 0.1363], ["Se", "16e", 0.6322, 0.6322, 0.6322]]}}, "measured": ["Measured at an unlisted temperature: a = 10.135 Å (Haeuseler et al., International Journal of Inorganic Materials 3, 409, 2001; COD 1526225). The relaxed volume is 2.5% smaller. In the measured cell, the relaxed fractional coordinates put every atom within 0.03 Å of its measured place."], "notes_on_the_results": {"notes": ["Relaxed GaV₄Se₈: space group F-43m, 13 atoms in the primitive cell, 19.51 Å³ per atom, 5.93 g/cm³", "Neighbours: Ga has 4 Se at 2.40 Å [GaSe₄ tetrahedron]. V has 6 Se (3 at 2.41 and 3 at 2.64 Å) and 3 V at 2.95 Å [VSe₆ octahedron, angles 74 to 103°]. Se1 has 1 Ga at 2.40 Å and 3 V at 2.64 Å. Se2 has 3 V at 2.41 Å.", "Formation energy: −0.750 eV per atom, from α-Ga (space group Cmce), bcc V (space group Im-3m) and trigonal Se (space group P3_121).", "Magnetism: ferromagnetic, with a net moment of 5.00 μB per formula unit (μ₀M = 0.230 T). The moments within atomic spheres, whose radii are about 0.4 of each atom's shortest bond and so grow with it, are V 1.12, Se1 −0.04, Se2 −0.05 μB.", "This is the lowest state found from six collinear starts. On the structure relaxed from parallel spins, rougher runs with fewer k-points give the states these energies in meV per V, by the share of V–V pairs that are opposed: parallel, 0; none at 2.95 Å, 2/3 at 4.15 Å and 2/3 at 6.18 Å, +13.7; 2/3 at 2.95 Å, none at 4.15 Å and 2/3 at 6.18 Å (0.6 μB on V), +30; 2/3 at 2.95 Å, 2/3 at 4.15 Å and 2/3 at 6.18 Å (0.6 μB on V), +30. The list leaves out further states, from +30 up.", "The V ions lie on a symmetry axis with their d level partly filled, and no run started from a Jahn–Teller distortion that alternates from ion to ion. So PBEsol could have missed a gap that needs such a distortion, or an order of the orbitals or charges.", "Band gap (PBEsol): none, as the valence and conduction bands overlap, by at least 0.19 eV. The density of states at the Fermi level, averaged over about 0.1 eV, is 0.17 per eV per atom. Its spin polarisation is 84%, in favour of the minority spin. It is a half-metal: the majority spin has a gap of 0.78 eV, with the Fermi level 0.14 eV above the gap's lower edge. But the average reaches an edge of that gap, so the polarisation isn't a half-metal's 100% in the other spin, and the crystal may only be near one."]}, "run_times": {"this_calculation": ["PBEsol single point, 8 runs: from 5 s (13 atoms, 5×5×5 k-mesh, light settings) to 39 s (26 atoms, 64 k-points, spin-polarised, light settings) on 4 vCPUs (AMD EPYC), summing to 2.5 min.", "PBEsol single point, 2 runs (26 atoms, spin-polarised): 27 s (64 k-points, light settings) and 2.0 min (216 k-points) on 16 vCPUs.", "PBEsol relaxation, 2 runs (spin-polarised, 6 steps): 17 s (13 atoms, 6×6×6 k-mesh) and 97 s (26 atoms, 72 k-points) on 16 vCPUs.", "PBEsol relaxation (13 atoms, 6×6×6 k-mesh, 5 steps): 19 s on 4 vCPUs (AMD EPYC).", "PBEsol single point (13 atoms, 5×5×5 k-mesh, spin-polarised, light settings): 65 s on 4 vCPUs (AMD EPYC).", "PBEsol relaxation (26 atoms, 72 k-points, spin-polarised, 6 steps): 7.1 min on 16 vCPUs (AMD EPYC).", "PBEsol single point with band energies, 2 runs (13 atoms, 7×7×7 k-mesh, spin-polarised): 42 s (bands at 45 k-points) and 50 s (bands at 132 k-points) on 16 vCPUs.", "PBEsol single point with band energies, 3 runs (13 atoms, 7×7×7 k-mesh, spin-polarised): from 28 s (bands at 11 k-points) to 30 s (bands at 15 k-points) on 4 vCPUs (AMD EPYC), summing to 88 s.", "Together these used 3.8 vCPU-hours."]}}